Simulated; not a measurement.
{"formula": "VIr2Zn", "space_group": "P4/mmm", "property": "magnetic moments under pressure", "method": {"name": "r²SCAN, from cells of slightly less and more volume with the shape and atoms relaxed, at 0 K", "program": "dft", "known_error": "In our tests of r²SCAN on three strongly magnetic metals, the net moment's fall with pressure was within 12% of the measured one in two of them, but three times too small in YFe₂, and in 29 crystals whose d ln m/d ln V was 1 or more, another meta-GGA found no magnetic order in half, and typically differed by a factor of two in the rest."}, "notes": ["The values leave out spin–orbit coupling.", "The remaining notes are on the crystal's structure and ground state.", "r²SCAN can give a metal moments that are too large, or that the real one lacks, and can choose the wrong order."], "caution": "The crystal's structure or ground state is in some doubt; see the notes after the results.", "structure": {"cell": {"a": 2.83, "c": 6.842}, "sites": [["V", "1a", 0, 0, 0], ["Ir", "2h", 0.5, 0.5, 0.2425], ["Zn", "1b", 0, 0, 0.5]], "relaxed_in": "r²SCAN", "starting_structure": "a calculated one from the Alexandria database"}, "values": {"log_moment_slope_with_log_volume": 1.91, "hydrostatic_bulk_modulus_GPa": 244}, "ground_state": {"method": "r²SCAN", "program": "dft", "energy_above_hull_meV_per_atom": 14, "magnetic_order": "ferromagnetic", "kind_of_order_is_decided_in_this_method": false}, "notes_on_the_results": {"notes": ["With 2% less and more volume (steps of 0.02 in ln V), and the shape and atoms relaxed, in the same magnetic order, the pressure changes by +5.13 and −4.63 GPa, which is a bulk modulus of 244 GPa. Each 1% of volume changes a by 0.26% and c by 0.48%.", "The integral of the spin density's size, which is 0.20 μB per atom, changes by −3.96% when squeezed and by +3.69% when stretched, so d ln m/d ln V is 1.91. The net moment changes by −0.011 and +0.008 μB per formula unit.", "The remaining notes are on the crystal's structure and ground state.", "The magnetic order is undecided, since the lowest states are too close to rank with confidence."]}, "run_times": {"this_property": ["r²SCAN relaxation in a fixed cell, 7 runs (4 atoms, 3,888 k-points, spin-polarised): from 10 s (2 steps) to 19 s (3 steps) on 16 vCPUs (AMD EPYC), summing to 1.7 min."]}}